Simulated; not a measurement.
{"formula": "Na2MnZr2Te6", "space_group": "C2/m", "property": "Bader charges", "method": {"name": "r²SCAN+rVV10, with Bader's analysis of the density", "program": "our DFT code", "known_error": "In our tests on over 100 crystals, our DFT code's and VASP's mean charges of an element differed by 0.01 e in the median, and by about 0.3 e at most, in perchlorates, where our DFT code's match a calculation with all the electrons."}, "notes": ["A Bader charge is not an oxidation state: in a salt it's usually smaller, and in an alloy it also counts how the atoms share the space.", "Our own script averages the atoms' charges, and gives any maximum of the density on a bond between two like atoms of a non-metal or metalloid to those atoms.", "The values leave out spin–orbit coupling.", "The remaining notes are on the crystal's structure and ground state.", "The ground state's band edges weren't searched for again with spin–orbit coupling, so its gap with that may be too wide. The ground state's two gaps alone don't show whether spin–orbit coupling has inverted the bands.", "Without a U, the gap in r²SCAN+rVV10 of a compound with moments on an open d shell can be several times too narrow.", "With spin–orbit coupling a gap in r²SCAN+rVV10 is usually too narrow, unless the bands are inverted, so it needn't be nearer the real one than the gap without.", "r²SCAN+rVV10 can choose the wrong magnetic order, or give one to a crystal that really has none."], "values": {"mean_charges_e": {"Na": 0.85, "Mn": 1.03, "Zr": 1.84, "Te": -1.07}, "mean_basin_volumes_Å3": {"Na": 9.9, "Mn": 13.9, "Zr": 15.1, "Te": 44.4}}, "structure": {"cell": {"a": 7.146, "b": 12.432, "c": 7.848, "beta": 107.97}, "sites": [["Na", "4g", 0, 0.1663, 0], ["Mn", "2c", 0, 0, 0.5], ["Zr", "4h", 0, 0.3318, 0.5], ["Te", "4i", 0.2608, 0, 0.2775], ["Te", "8j", 0.2439, 0.1652, 0.7246]], "relaxed_in": "r²SCAN+rVV10", "starting_structure": "a calculated one from the Alexandria database"}, "ground_state": {"method": "r²SCAN+rVV10", "program": "our DFT code", "energy_above_hull_meV_per_atom": 26, "magnetic_order": "antiferromagnetic"}, "run_times": {"this_property": ["Our DFT code, r²SCAN+rVV10 single point with Bader charges (22 atoms, 72 k-points, spin-polarised): 3.2 min on 16 vCPUs (Intel Xeon)."]}}